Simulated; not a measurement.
{"formula": "AgV2(P2O7)2", "space_group": "P-1", "property": "band gap", "method": {"name": "HSE06, without phonons or spin–orbit coupling", "program": "dft", "known_error": "In our tests on seven magnetic oxides of Ti or V, HSE06's gap was 0.9 to 2.2 eV wider than the measured one."}, "notes": ["The least direct gap is taken within one spin.", "HSE06 can hold up moments and open a false gap in a compound that is really a metal, as many with one d electron or a mixed valence are.", "Coordinates of k are in the reciprocal axes of the conventional cell.", "The remaining notes are on the crystal's structure and ground state.", "r²SCAN+U can choose the wrong magnetic order, or give one to a crystal that really has none."], "caution": "The crystal's structure or ground state is in some doubt; see the notes after the results.", "structure": {"cell": {"a": 4.79, "b": 6.894, "c": 8.062, "alpha": 90.46, "beta": 93.91, "gamma": 105.08}, "sites": [["Ag", "1a", 0, 0, 0], ["V", "1b", 0, 0, 0.5], ["V", "1e", 0.5, 0.5, 0], ["P", "2i", 0.0044, 0.6227, 0.7518], ["P", "2i", 0.3845, 0.7687, 0.2999], ["O", "2i", 0.0973, 0.7969, 0.6385], ["O", "2i", 0.1577, 0.3248, 0.1034], ["O", "2i", 0.1882, 0.9091, 0.3144], ["O", "2i", 0.2216, 0.5496, 0.3588], ["O", "2i", 0.2543, 0.5387, 0.8077], ["O", "2i", 0.3505, 0.1746, 0.5747], ["O", "2i", 0.4568, 0.7528, 0.1218]], "relaxed_in": "r²SCAN+U (U = 1 eV on V)", "starting_structure": "a guess, made by putting other elements into another crystal's structure, and relaxing or resizing it with learned potentials"}, "values": {"band_gap_eV": 1.58, "gap_type": "indirect, but nearly direct", "valence_top_at": "zone-boundary point k = (−0.5, 0.5, 0.5)", "conduction_bottom_at": "zone-boundary point k = (0, 0, 0.5)", "least_direct_gap_eV": 1.59, "least_direct_gap_at": "zone-boundary point k = (−0.5, 0.5, 0.5)", "sizes_of_the_largest_moments_within_atomic_spheres_μB": {"V": 1.53}}, "ground_state": {"method": "r²SCAN+U", "program": "dft", "energy_above_hull_meV_per_atom": 0, "band_gap_eV": 0.35, "magnetic_order": "ferromagnetic", "kind_of_order_is_decided_in_this_method": false}, "notes_on_the_results": {"notes": ["Both edges belong to the majority spin.", "The remaining notes are on the crystal's structure and ground state.", "The magnetic order is undecided, since the lowest states are too close to rank with confidence."]}, "run_times": {"this_property": ["HSE06 single point with band energies (21 atoms, 30 k-points, bands at 7 k-points, spin-polarised): 1.8 min on 16 vCPUs (AMD EPYC)."]}}